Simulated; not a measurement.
{"formula": "MgAu2F8", "space_group": "P2_1/c", "property": "point defect", "of": {"defect": "interstitial F"}, "method": {"name": "r²SCAN supercell at one k-point, searched from several starting structures in PBEsol, relaxed in VASP, given its energies by single points in our DFT code, corrected for its size, and set against HSE06's band edges", "program": "VASP 6.6.1 for the supercells' structures, with our DFT code for their energies, our DFT code for the band edges and the permittivity, and pydefect 0.10.1 for the correction", "known_error": "This sort of defect wasn't checked systematically, but donors' levels deeper than 0.1 eV were 0.4 eV from measured ones on average, and anion vacancies' 0.6 eV; formation energies were 0.5 eV off for Schottky and Frenkel pairs, nearly all in halides, and a like calculation of neutral oxygen vacancies was 0.8 eV off. All those tests but the oxygen vacancies' had VASP's energies for the supercells, and not our DFT code's. The cells weren't relaxed again in our DFT code, which would usually change the energies only slightly. A capture's relaxation and emission peak are more sensitive to that."}, "notes": ["Charges from +1 to −1 were calculated, in a supercell of 88 atoms whose images lie 11.1 Å apart. There, at one mean-value k-point, away from Γ, VASP relaxed nine defect structures with PBEsol, and then, with r²SCAN, the best at each charge that the defect held. A relaxation stops, often at its first step in the second functional, once it is predicted to gain under 4 meV more in the first or 8 meV in the second, and that gain is counted. One that runs out of steps may have up to 50 meV left. The size correction (after Kumagai and Oba) uses a static permittivity of 3.8 to 4.9 by axis.", "F₂ is taken as no richer than at 1000 K and 1 bar, and all else is at 0 K.", "The remaining notes are on the crystal's structure and ground state.", "In our tests on compounds of Rh, Ir, Pd, Pt or Au with oxygen or a halogen, the gap in r²SCAN was typically 30 to 50% narrower than HSE06's, which may itself be too wide.", "With spin–orbit coupling a gap in r²SCAN is usually too narrow, so it needn't be nearer the real one than the gap without."], "caution": "Some of these results are doubtful; see the notes after them.", "structure": {"cell": {"a": 5.494, "b": 5.543, "c": 10.694, "beta": 109.55}, "sites": [["Mg", "2a", 0, 0, 0], ["Au", "4e", 0.3715, 0.206, 0.3363], ["F", "4e", 0.0739, 0.0986, 0.19], ["F", "4e", 0.1671, 0.2109, 0.4553], ["F", "4e", 0.3251, 0.6866, 0.521], ["F", "4e", 0.4287, 0.6974, 0.2788]], "relaxed_in": "r²SCAN", "starting_structure": "a measured one from the Crystallography Open Database"}, "values": {"host_band_gap_eV": 4.18, "stable_charges": null, "transition_levels": [{"charges": "+1/0", "above_valence_band_eV": null, "below_conduction_band_eV": null}, {"charges": "0/-1", "above_valence_band_eV": 2.5, "below_conduction_band_eV": 1.68}], "formation_energy_with_fermi_level_at_valence_band_top_eV": {"+1": null, "0": 1.85, "-1": 4.35}, "formation_energy_with_fermi_level_in_mid_gap_eV": 1.85, "growth_for_these_energies": {"favours_the_defect": "most", "chemical_potentials_from_elements_at_0_K_eV": {"F": -1.09}, "in_equilibrium_with": ["F₂ gas at 1000 K and 1 bar"]}, "opposite_growth": {"chemical_potentials_from_elements_at_0_K_eV": {"F": -1.6}, "in_equilibrium_with": ["elemental Au", "solid MgF₂ from the Materials Project"], "adds_to_formation_energy_eV": 0.51}, "unpaired_electrons": {"+1": 0, "0": 1, "-1": 0}, "capture_of_a_carrier": {"charge_before": -1, "captures": "hole", "zero_phonon_line_eV": 2.5, "relaxation_energy_eV": null, "mean_phonon_energy_meV": null, "huang_rhys_factor": null, "classical_barrier_to_nonradiative_capture_eV": null, "emission_peak_if_radiative_eV": null, "emission_width_at_300_K_eV": null}}, "ground_state": {"method": "r²SCAN", "program": "our DFT code", "energy_above_hull_meV_per_atom": 0, "magnetic_order": "none"}, "notes_on_the_results": {"notes": ["Aligned by the mean electrostatic potential, HSE06's valence-band top lies 1.04 eV below r²SCAN's, and its conduction-band bottom 0.67 eV above r²SCAN's, whose gap is 2.47 eV with the supercell's settings. These values leave out spin–orbit coupling, which narrows the ground state's gap by 0.14 eV. Unless it is said below, a deep level stays put while those edges move, so its depth changes by that edge's shift.", "The formation energies and levels are from single points in our DFT code with r²SCAN, at the same k-point, on the structures that VASP relaxed: the perfect cell's and the defect's at charges of +1, 0 and −1. The elements' energies are our DFT code's too, as the chemical potentials are. The structures, the spins, the orbitals that decide which states count and the relaxation that follows a capture are VASP's. So are r²SCAN's own gap and band edges above, and the energy by which the perfect crystal traps a carrier, which therefore compares only roughly with the energies here.", "At a charge of −1, it has 1 Mg at 1.91 Å and 1 F at 2.32 Å, and one F atom has moved 0.8 Å away from it. At a charge of 0, with one unpaired electron and 84% of the atoms' spin on one F and one Au, it has 1 Au at 2.05 Å and 3 F at 2.41 to 2.49 Å, and one F atom has moved 0.9 Å away from it. At a charge of +1, it has 1 Au at 1.89 Å and 1 F at 2.30 Å, and one F atom has moved 0.7 Å away from it.", "From its element at 0 K, whatever else that would form, it costs 1.09 eV less.", "At a charge of −1 the defect can capture a hole from the valence-band top, which frees 2.50 eV. The energy that the atoms then give to phonons is uncertain, since before they move the captured carrier may lie partly in a band, so it isn't given, and nor is what follows from it. Any error in HSE06's gap passes into these energies. The hole is taken from its band's edge, though by this method it first traps itself in this crystal, by 0.66 eV, which would lower the zero-phonon line by as much.", "This method gives each carrier all of its band edge's move from r²SCAN to HSE06, or none of it, though a carrier may really take a part. Carriers that several atoms near the defect share are given none, which may leave the calculated state too low at a charge of +1. So the energy at a charge of +1 turns on that, and isn't settled. That leaves the list of stable charges and the level (+1/0) unsettled.", "These numbers aren't settled, and are only for information. The charges that came out stable are +1, 0 and −1. With the Fermi level at the valence-band top, the formation energy came out at 0.53 eV at a charge of +1. Counted from the valence-band top, the runs put the level (+1/0) at 1.33 eV.", "Each charge's spin was chosen at a k-point that splits degenerate levels, and in PBEsol unless another came close there, so a higher one may be the true one. Only its likeliest places were calculated, so a lower one may have been missed. Only the nearest neighbours are listed, so longer bonds may be left out. HSE06 often makes so wide a gap too narrow, by a few tenths of an eV or, in the widest, by over 2 eV, so levels may lie further from one edge or both than is given, and one just inside the true gap may be missed. The edges' error also passes into the formation energies of charged states, and of those with a shallow or localised carrier.", "The remaining notes are on the crystal's structure and ground state.", "Learned potentials relaxed some other structures of this formula and put them higher, and DFT didn't calculate them, so one may still be lower."]}, "run_times": {"this_property": ["Our DFT code, r²SCAN single point (22 atoms, 36 k-points): 12 s on 4 vCPUs (AMD EPYC).", "Our DFT code, HSE06 single point with band energies (22 atoms, 36 k-points, bands at 4 k-points): 2.1 min on 16 vCPUs (AMD EPYC).", "Our DFT code, r²SCAN single point with band energies (22 atoms, 72 k-points, bands at 4 k-points): 19 s on 4 vCPUs (AMD EPYC).", "Our DFT code, r²SCAN DFPT Γ-point phonons, permittivity and Born charges with their ground state (22 atoms, 48 k-points, further k-points of its own for the field's response): 86 s on 16 vCPUs (AMD EPYC).", "pydefect, finite-size charge corrections, 10 runs: 2 to 3 s each on 4 vCPUs, summing to 21 s.", "Our DFT code, r²SCAN single point, 4 runs (1 k-point): from 29 s (89 atoms, charged cell) to 71 s (88 atoms) on 4 vCPUs (Intel Xeon), summing to 3.3 min.", "Its runs, timed or not, include those on the perfect crystal, and any on an element, but not those behind its hull of competing phases."]}}